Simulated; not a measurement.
{"formula": "Ag8SnTe6", "space_group": "Pmn2_1", "property": "refractive index and optical absorption", "method": {"name": "r²SCAN+rVV10 by independent particles, moved to HSE06's gap, without excitons, local fields, phonons or spin–orbit coupling", "program": "dft", "known_error": "In our tests on 54 crystals with direct gaps over 1.2 eV, it missed the refractive index measured below the gap by 3% on average, while Abbe numbers were about a quarter too high, and absorption near the edge was often only half the measured."}, "notes": ["If p, d or f levels of Te form a band edge, spin–orbit coupling mixes them, which can brighten a weak or forbidden transition, though not one that parity forbids, and can shrink the spread between polarisations.", "The onsets share the error of HSE06's gap. In our tests on 80 compounds of Cu or Ag, HSE06 missed the measured gap by 0.35 eV on average, and was usually too narrow.", "The remaining notes are on the crystal's structure and ground state.", "r²SCAN+rVV10 puts Cu's and Ag's filled d levels too high, so such a compound's gap is typically 0.6 to 1.1 eV too narrow, and can close."], "caution": "Some of these results are doubtful; see the notes after them.", "structure": {"cell": {"a": 8.429, "b": 8.226, "c": 11.625}, "sites": [["Ag", "2a", 0, 0.1228, 0], ["Ag", "2a", 0, 0.1873, 0.415], ["Ag", "4b", 0.1761, 1.0185, 0.2114], ["Ag", "4b", 0.2282, 0.6159, 0.8336], ["Ag", "4b", 0.2418, 0.6898, 0.0857], ["Sn", "2a", 0, 0.7448, 0.4782], ["Te", "2a", 0, 0.0131, 0.6145], ["Te", "2a", 0, 0.3163, 0.1982], ["Te", "2a", 0, 0.5027, 0.6365], ["Te", "2a", 0, 0.7951, 0.9536], ["Te", "4b", 0.2362, 0.257, 0.8464]], "relaxed_in": "r²SCAN+rVV10", "starting_structure": "a calculated one from the Alexandria database"}, "values": {"refractive_index_at_long_wavelengths": 3.31, "electronic_permittivity": 10.9, "refractive_index_at_589_nm": 4.13, "refractive_index_at_589_nm_by_polarisation": {"along a": 4.31, "along b": 3.87, "along c": 4.19}, "birefringence_at_long_wavelengths": 0.051, "birefringence_at_589_nm": 0.438, "abbe_number": null, "onset_of_direct_absorption_at_1_per_μm_eV": 1.26, "onset_above_band_gap_eV": 0.49, "onset_of_direct_absorption_at_10_per_μm_eV": 2.06, "direct_absorption_at_589_nm_per_μm": 12, "efficiency_of_an_ideal_solar_cell_0.5_μm_thick_by_direct_absorption_percent": 18.5}, "ground_state": {"method": "r²SCAN+rVV10", "program": "dft", "energy_above_hull_meV_per_atom": 44, "magnetic_order": "none"}, "notes_on_the_results": {"notes": ["Every transition is moved up by 0.33 eV, which makes the least direct gap 0.77 eV, as in HSE06. That is also its band gap.", "The transition across r²SCAN+rVV10's least direct gap, at Γ, is weak: its Kane energy 2|p|²/m is 0.40 eV, as a mean over polarisations (0.00 along a, 1.2 along b and 0.00 along c). The first transition at that point whose mean Kane energy is 1 eV or more lies 0.42 eV higher.", "Direct absorption that is under 1 per μm, but can still matter in a thick piece, begins at the least direct gap of 0.77 eV.", "Some polarisation reaches 1 per μm at 1.21 eV, and at 1.49 eV all of them do, a spread of 0.28 eV. By axis, it is first reached at 1.49 eV along a, 1.21 eV along b and 1.35 eV along c.", "Up to 8 eV, the mean ε₂, smoothed by 0.1 eV, has a peak of 15 at 3.2 eV.", "Light of 589 nm lies above the direct gap, so the index there is the real part of a complex one, which we haven't tested and which can change fast with the wavelength. The mean index rises by 0.2694 from 656 to 486 nm, for an Abbe number of 11.6, which doesn't count, since the crystal absorbs at or near those wavelengths.", "Sunlight (AM1.5G) offers 56.3 mA/cm² above the band gap of 0.77 eV, of which a film 500 nm thick on a mirror, with no reflection at its front, absorbs 41.5. With only the radiative loss of a perfect absorber with that gap, a film's efficiency would be 18.5%.", "Spin–orbit coupling, which is left out, narrows the least direct gap by 0.12 eV, and may move the onsets by as much.", "The remaining notes are on the crystal's structure and ground state.", "The crystal's relaxation moved far from the starting structure.", "The ground state's band edges weren't searched for again with spin–orbit coupling, so its gap with that may be too wide."]}, "run_times": {"this_property": ["HSE06 single point with band energies (30 atoms, 8 k-points, bands at 4 k-points): 42 s on 32 vCPUs (AMD EPYC).", "HSE06 single point (30 atoms, 8 k-points): 33 s on 32 vCPUs (AMD EPYC).", "r²SCAN+rVV10 single point with independent-particle optics (30 atoms, 54 k-points, 406 bands, k·p interpolation between the k-points): 2.2 min on 16 vCPUs (AMD EPYC).", "r²SCAN+rVV10 single point with independent-particle optics (30 atoms, 54 k-points, 1 k-point for the optics, 38 empty bands): 97 s on 16 vCPUs (AMD EPYC).", "Together these used 1.7 vCPU-hours."]}}